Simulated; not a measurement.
{"step": "SiCH3* + H* → CH4* + Si*", "face": "tetragonal MoSi₂(110)", "about": "Part of a network of reactions for the thermal atomic layer deposition of MoSi2 on itself. The slab was cut from the crystal at rev-vdW-DF2's lattice (a = 3.215, c = 7.867 Å), and is 6.8 Å thick, with its lowest 50% of atoms held and Mo and Si outermost. In rev-vdW-DF2 its surface energy is 8% above that of the lowest face that was tried, (112), at chemical potentials midway between those of the film's equilibria with its two neighbouring solids. In rev-vdW-DF2's tests of this slab with Cl, CO and an adatom, a finer k-mesh than the energies' moved an energy of adsorption by up to 0.005 eV (0.2%), a wider cell (where the site was the same) by 0.007 eV (0.3%), and more held layers by 0.04 eV (2.1%), where the percentages are of those energies' mean size. The film is taken to be this form of the crystal, though it may grow in another, or be amorphous.", "method": "Plane-wave PAW DFT in our DFT code. rev-vdW-DF2 made the structures and vibrations, from starts that learned potentials proposed, and r²SCAN+rVV10, optB88-vdW and RPBE are single points on those structures. optB88-vdW is close kin to rev-vdW-DF2, so their agreement shows little, and RPBE has no dispersion, so it binds large fragments too weakly. A star marks what is adsorbed. Each fragment is alone in its cell on a clean face, where a film that grows is crowded and rough. Energies are electronic, with no zero-point energy unless they say so. The slab is Mo28Si56, with its lowest 42 atoms held, in a cell of 1.25 nm² by 25 Å, with a dipole correction. Its k-mesh is 2×2 shifted for structures and 3×3 for energies, which are extrapolated from a Gaussian smearing of 0.2 eV. Each energy had a search for lower electronic states. rev-vdW-DF2's also tested for a magnet, and the other methods have spin only where it found one. Wavenumbers are with the slab held still, so by the reduced mass the stretch of a bond to one of its atoms is too low, by up to about half where that atom is much the lighter. Reactants and products are each at their lowest found, and apart, from runs that aren't among those timed here. Atoms count as bonded within 1.22 times the sum of their covalent radii plus 0.1 Å, and hollows of different stacking aren't told apart.", "search": "The learned potential PET-MAD began 18 scans and 40 guesses with the bonds half made, and refined the lowest, which it also tried at 24 other places. Another learned potential climbed from 32 copies of the lowest tops. DFT tried 3 of the lowest paths, and a lower one may exist. Moves between sites and conformers are taken to be faster than the step. One calculator jumped between all these structures, which is the likely cause of any warning on its trajectory's energy.", "known_errors": ["Against 15 barriers of small molecules on Ru, Rh, Ir and NiAl, derived from measurements (three are those of functionals that match molecular beams, one of them RPBE), the mean absolute error was 0.41 eV (46% of the mean size) in rev-vdW-DF2, 0.50 (55%) in r²SCAN+rVV10, 0.35 (39%) in optB88-vdW and 0.16 (18%) in RPBE. On average rev-vdW-DF2 put the 7 from the gas 0.56 eV (77%) too low, the 5 splittings on the surface 0.29 eV (31%) too low and the 3 recombinations 0.28 eV (22%) too high. In rev-vdW-DF2, 29 differences between them of over 0.2 eV (0.87 on average) were 58% off, and 86% had the right sign. So rev-vdW-DF2 missed our pass mark (0.2 eV and 25%, with differences under 50% off and 85% right in sign). RPBE met it. Trends between faces are barely tested. No measured case had a halogen, a precursor or a large ligand, or was on Mo or a silicide.", "A random 162 steps were searched again on PET-MAD alone, about three times as hard and from another seed. In rev-vdW-DF2 its top was over 0.1 eV lower (about 14% of a typical barrier) in 24, and that much higher in 11. Only 10 of the lower ones were converged saddles that lead to the products, and those were at most 0.5 eV lower.", "As a test of the program alone, VASP made r²SCAN+rVV10 single points on the same structures for 1099 steps of smaller fragments without spin. Its barriers differed from our DFT code's by a mean 0.004 eV (0.6% of their mean size), and by at most 0.03."], "outcome": "The top is a saddle that was converged on DFT's forces, with a negative curvature along its mode. DFT relaxations from its two sides gave the structures before and after it. Those could stop at 0.05 eV/Å, so either may be a shelf and no true minimum.", "top_above_the_reactants_eV": {"rev-vdW-DF2": 2.27, "r²SCAN+rVV10": 2.49, "optB88-vdW": 2.3, "RPBE": 2.26, "range": "0.23 eV, 10% of their mean size (0.22 eV without RPBE)"}, "reaction_energy_eV": {"rev-vdW-DF2": 0.01, "r²SCAN+rVV10": 0.03, "optB88-vdW": -0.02, "RPBE": 0.06, "range": "0.08 eV, of values near zero (0.05 eV without RPBE)", "signs": "too near zero to tell"}, "rates": {"about": "By transition-state theory, at kT/h over the highest in free energy of the top and the two sides, with no tunnelling, diffusion or count of equivalent paths. Where two fragments meet, a constant is per site, and is to be multiplied by both coverages. The adsorbate's atoms vibrate harmonically on a rigid slab, with imaginary modes and those under 50 cm⁻¹ raised to that, which understates the entropy of what is loosely bound.", "°C": [200, 300, 400], "forward": {"rev-vdW-DF2_zero_point_change_to_the_top_eV": -0.05, "rev-vdW-DF2_prefactor_over_the_top_at_300_°C_per_s": "2.8e+12", "log10_rate_constant_per_s": {"rev-vdW-DF2": [-11.3, -7.1, -4.2], "r²SCAN+rVV10": [-13.6, -9.0, -5.8], "optB88-vdW": [-11.5, -7.3, -4.4], "RPBE": [-11.1, -7.0, -4.1], "range": [2.5, 2.0, 1.7], "range_without_RPBE": [2.3, 1.9, 1.6]}}, "backward": {"rev-vdW-DF2_zero_point_change_to_the_top_eV": -0.16, "rev-vdW-DF2_prefactor_over_the_top_at_300_°C_per_s": "1.1e+12", "log10_rate_constant_per_s": {"rev-vdW-DF2": [-10.4, -6.4, -3.7], "r²SCAN+rVV10": [-12.5, -8.2, -5.2], "optB88-vdW": [-10.9, -6.9, -4.1], "RPBE": [-9.8, -5.9, -3.2], "range": [2.7, 2.3, 2.0], "range_without_RPBE": [2.1, 1.8, 1.5]}}}, "in_rev-vdW-DF2": {"apart": {"SiCH3*": "Si to 2 Mo and 2 Si", "H*": "H to 1 Mo", "CH4*": "no bond to the slab", "Si*": "Si to 2 Mo and 2 Si"}, "along_the_path": {"before": {"eV_against_the_top_on_the_structures_mesh": -2.14, "parting_C1–Si5_Å": 1.88, "forming_C1–H6_Å": 2.77, "bonded": "Si to 2 Mo and 2 Si; H to 1 Mo"}, "top": {"eV_against_the_top_on_the_structures_mesh": 0.0, "parting_C1–Si5_Å": 2.27, "forming_C1–H6_Å": 1.51, "bonded": "Si to 1 Mo and 2 Si; H to 1 Mo"}, "after": {"eV_against_the_top_on_the_structures_mesh": -2.12, "parting_C1–Si5_Å": 4.38, "forming_C1–H6_Å": 1.1, "bonded": "Si to 2 Mo and 2 Si"}}, "at_the_top": {"bonds_to_the_slab_Å": {"Si5–Si(s)": [2.33, 2.45], "Si5–Mo(s)": [2.7], "H6–Mo(s)": [2.1]}, "own_bonds_Å": {"C1–H2": 1.1, "C1–H3": 1.1, "C1–H4": 1.1, "C1–Si5": 2.27, "Si5–H6": 1.74}, "bader_charge_e": -0.04, "bader_charges_e": {"C1": -0.31, "H2": 0.04, "H3": 0.04, "H4": 0.03, "Si5": 0.35, "H6": -0.19}, "work_function_eV": {"clean": 4.45, "with_it": 4.29}, "d_band_centre_of_the_bonded_atoms_when_clean_eV": -0.11, "largest_move_of_a_slab_atom_Å": 0.23, "wavenumbers_cm-1": "1385i 57 98 103 183 228 272 373 445 771 830 1092 1308 1391 1470 2920 3014 3064", "structure_Å": "C1 0.00 0.00 3.38; H2 -0.18 -1.07 3.52; H3 -0.40 0.60 4.21; H4 1.08 0.19 3.29; Si5 -1.72 0.36 1.95; H6 0.02 0.45 1.94; Si(s) -2.71 1.67 0.13; Si(s) -1.80 -1.09 0.13; Mo(s) -0.07 1.12 -0.05"}}, "run_times": ["a search for a fragment's poses with the learned potential PET-MAD (89 atoms): 155 s on 16 vCPUs (AMD EPYC).", "a search for a step's saddles with the learned potential PET-MAD (90 atoms): 2,677 s on 16 vCPUs (Intel Xeon).", "rev-vdW-DF2 search for a saddle and its ends in our DFT code, with the learned potential PET-MAD choosing the steps, 2 runs (90 atoms): 506 to 2,085 s each on 16 vCPUs (AMD EPYC, Intel Xeon).", "rev-vdW-DF2 relaxation of a slab in our DFT code (84 atoms): 23 s on 16 vCPUs (AMD EPYC).", "rev-vdW-DF2 single point on a slab in our DFT code, with a search for lower electronic states, 3 runs (84 to 90 atoms): 23 to 313 s each on 16 vCPUs (AMD EPYC).", "r²SCAN+rVV10 single point on a slab in our DFT code, with a search for lower electronic states, 2 runs (84 to 90 atoms): 89 to 170 s each on 16 vCPUs (AMD EPYC).", "optB88-vdW single point on a slab in our DFT code, with a search for lower electronic states, 2 runs (84 to 90 atoms): 34 to 35 s each on 16 vCPUs (AMD EPYC).", "RPBE single point on a slab in our DFT code, with a search for lower electronic states, 2 runs (84 to 90 atoms): 37 to 99 s each on 16 vCPUs (AMD EPYC, Intel Xeon).", "searches for saddles and their ends with a learned potential, and not DFT (90 atoms): 23 s on one shared H100.", "rev-vdW-DF2 force constants of an adsorbate by finite differences in our DFT code (90 atoms): 654 s on 16 vCPUs (AMD EPYC)."]}